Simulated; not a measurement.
{"formula": "LaBiCu2O2S2", "space_group": "P4mm", "property": "Pockels effect", "method": {"name": "r²SCAN perturbation theory for χ⁽²⁾, the Raman tensors, the Born charges and the vibrations at Γ, in a clamped cell at 0 K and at low optical frequency", "program": "The DFT code, with our own scripts for combining those by Veithen, Gonze and Ghosez's formula", "known_error": "In our tests on three crystals whose gaps in r²SCAN are under 1.5 eV, CdSe's r was 0.9 times the measured one, GaAs's 1.4 times, and CuCl's had the wrong sign."}, "notes": ["r is in Voigt's notation, with x, y and z along a, b and c. Symmetry gives the entries that aren't listed, and all change sign in the inverted crystal.", "Each largest value is over all polarisations of the light and directions of the field. The field's sense, which isn't given, is the one that makes r positive, and its parts' signs follow that.", "A field E changes the refractive index n by −n³rE/2.", "Copper's filled 3d levels lie too high in r²SCAN, which often makes the gap far too narrow, so the electrons' response may be several times too large.", "Where a cation has a lone pair, as Pb, Bi and Sn can, r²SCAN can greatly overstate the polar distortion, as it did in PbTiO₃ and Sn₂P₂S₆.", "The tests that give the known error had no compound of Bi.", "The values leave out spin–orbit coupling.", "The remaining notes are on the crystal's structure and ground state.", "r²SCAN binds monovalent Cu in oxides too weakly against divalent Cu and the metal, by about 0.1 eV for each Cu atom in our test against measurement. So it makes Cu₂O unstable against CuO and Cu, though the real one is stable.", "The ground state's two gaps alone don't show whether spin–orbit coupling has inverted the bands.", "r²SCAN puts Cu's and Ag's filled d levels too high, so such a compound's gap is typically 0.6 to 1.1 eV too narrow, and can close.", "With spin–orbit coupling a gap in r²SCAN is usually too narrow, unless the bands are inverted, so it needn't be nearer the real one than the gap without."], "structure": {"cell": {"a": 3.924, "c": 8.579}, "sites": [["La", "1a", 0, 0, 0], ["Bi", "1b", 0.5, 0.5, 0.2965], ["Cu", "2c", 0.5, 0, 0.6567], ["O", "2c", 0.5, 0, 0.1614], ["S", "1a", 0, 0, 0.5071], ["S", "1b", 0.5, 0.5, 0.8286]], "relaxed_in": "r²SCAN", "starting_structure": "a calculated one from the Open Quantum Materials Database"}, "values": {"largest_r_pm_per_V": 20.3, "largest_n3r_pm_per_V": 498, "largest_n3r_over_the_permittivity_along_the_field_pm_per_V": 12.4, "of_the_largest_r": {"light_polarised": "at θ = 46° from z, at any φ", "field": "at θ = 82° from z and at the light's φ", "electrons_part_pm_per_V": 4.28, "ions_part_pm_per_V": 16.1, "clamped_permittivity_along_the_field": 44.0, "vibrations_that_give_most": [{"frequency_cm-1": 61, "part_pm_per_V": 9.38, "kinetic_energy": "68% on Cu and 22% on S"}, {"frequency_cm-1": 88, "part_pm_per_V": 1.9, "kinetic_energy": "50% on La, 23% on Bi and 16% on Cu"}, {"frequency_cm-1": 155, "part_pm_per_V": 1.82, "kinetic_energy": "73% on S and 18% on La"}]}, "of_the_largest_n3r_over_the_permittivity": {"light_polarised": "at θ = 54° from z, at any φ", "field": "at θ = 43° from z and at the light's φ", "refractive_index": 2.929, "r_pm_per_V": 16.1, "electrons_part_pm_per_V": 3.79, "ions_part_pm_per_V": 12.3, "clamped_permittivity_along_the_field": 32.6, "vibrations_that_give_most": [{"frequency_cm-1": 61, "part_pm_per_V": 6.16, "kinetic_energy": "68% on Cu and 22% on S"}, {"frequency_cm-1": 165, "part_pm_per_V": 1.62, "kinetic_energy": "71% on S and 21% on Cu"}]}, "r_pm_per_V": {"r51": -20.1, "r13": -6.91, "r33": 1.28}, "electrons_parts_pm_per_V": {"r51": -4.26, "r13": -3.7, "r33": 3.09}, "ions_parts_pm_per_V": {"r51": -15.9, "r13": -3.21, "r33": -1.81}, "refractive_indices_for_light_polarised": {"across c": 3.003, "along c": 2.797}}, "ground_state": {"method": "r²SCAN", "program": "dft", "energy_above_hull_meV_per_atom": 2, "magnetic_order": "none"}, "notes_on_the_results": {"notes": ["The electrons' response keeps r²SCAN's own gap, which is about 0.8 eV on its k-mesh, though a mesh can miss the band edges. The cell is clamped, as above its acoustic resonances, so the part that a piezoelectric strain adds is left out.", "The product n³r is largest for about the same light and field as r."]}, "run_times": {"this_property": ["r²SCAN DFPT Raman tensors and χ⁽²⁾ with their ground state (8 atoms, 108 k-points, 864-point k-mesh for the density and further k-points of its own for the field's response): 3.7 min on 16 vCPUs (AMD EPYC).", "r²SCAN DFPT Γ-point phonons, permittivity and Born charges with their ground state (8 atoms, 294 k-points, further k-points of its own for the field's response): 53 s on 16 vCPUs (AMD EPYC).", "Together these used 74 vCPU-minutes."]}}